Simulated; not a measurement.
{"formula": "Mn6Ge5", "space_group": "C2/m", "property": "electric field gradients and quadrupole couplings", "method": {"name": "r²SCAN", "program": "dft", "known_error": "In our tests on 74 crystals, none a known magnet or with a U, 83 quadrupole couplings lay typically 10% from the measured ones, but small ones can be far off, and in four salts with nearly degenerate d orbitals Fe's Mössbauer splittings were mostly 1.6 to 3 times too large."}, "notes": ["The gradients are for atoms at rest. Vzz is the tensor's principal value of largest size. A coupling is the size of eQVzz/h, for the isotope's tabulated quadrupole moment Q (Stone, IAEA, INDC(NDS)-0833, 2021). A site's number counts its element's sites in the structure's order.", "The gradients are those of the magnetic state, whose order, uneven filling of the orbitals or slight distortion can give a site a gradient or an asymmetry that the structure's symmetry forbids. Where it makes a site's atoms differ, the largest is given. An NQR line leaves out the hyperfine field of that order, which would split it.", "The remaining notes are on the crystal's structure and ground state.", "r²SCAN can give a metal moments that are too large, or that the real one lacks, and can choose the wrong order.", "r²SCAN's large moments on Mn made several metals' volumes over 5% too large in our tests."], "caution": "Some of these results are doubtful; see the notes after them.", "structure": {"cell": {"a": 10.334, "b": 8.024, "c": 8.304, "beta": 107.96}, "sites": [["Mn", "4e", 0.25, 0.25, 0], ["Mn", "4g", 0, 0.2614, 0], ["Mn", "4i", 0.0642, 0, 0.7674], ["Mn", "4i", 0.3835, 0, 0.5035], ["Mn", "8j", 0.2016, 0.2458, 0.3212], ["Ge", "4i", 0.1402, 0, 0.5047], ["Ge", "4i", 0.1429, 0, 0.0963], ["Ge", "4i", 0.3459, 0, 0.8961], ["Ge", "8j", 0.0572, 0.3104, 0.7186]], "relaxed_in": "r²SCAN", "starting_structure": "a guess, made by putting other elements into another crystal's structure, and relaxing or resizing it with learned potentials"}, "values": {"sites": {"Mn1": {"Vzz_1e21_V_per_m2": -5.39, "asymmetry": 0.02, "Vzz_axis": "along a (towards a neighbouring Mn)", "isotope": "55Mn", "quadrupole_coupling_size_MHz": 43.0, "highest_NQR_line_MHz": 12.9}, "Mn2": {"Vzz_1e21_V_per_m2": -5.39, "asymmetry": 0.07, "Vzz_axis": "along a (towards a neighbouring Mn)", "isotope": "55Mn", "quadrupole_coupling_size_MHz": 43.0, "highest_NQR_line_MHz": 12.9}, "Mn3": {"Vzz_1e21_V_per_m2": 3.5, "asymmetry": 0.45, "Vzz_axis": "along a", "isotope": "55Mn", "quadrupole_coupling_size_MHz": 27.9, "highest_NQR_line_MHz": 8.07}, "Mn4": {"Vzz_1e21_V_per_m2": -5.93, "asymmetry": 0.8, "Vzz_axis": "along a (along its bonds to Ge and Mn)", "isotope": "55Mn", "quadrupole_coupling_size_MHz": 47.4, "highest_NQR_line_MHz": 12.9}, "Mn5": {"Vzz_1e21_V_per_m2": 2.82, "asymmetry": 0.13, "Vzz_axis": "at 82° to its shortest bond (to Ge)", "isotope": "55Mn", "quadrupole_coupling_size_MHz": 22.5, "highest_NQR_line_MHz": 6.74}, "Ge1": {"Vzz_1e21_V_per_m2": -4.39, "asymmetry": 0.75, "isotope": "73Ge", "quadrupole_coupling_size_MHz": 20.8, "highest_NQR_line_MHz": 3.3}, "Ge2": {"Vzz_1e21_V_per_m2": -10.0, "asymmetry": 0.8, "isotope": "73Ge", "quadrupole_coupling_size_MHz": 47.4, "highest_NQR_line_MHz": 7.48}, "Ge3": {"Vzz_1e21_V_per_m2": -14.7, "asymmetry": 0.6, "isotope": "73Ge", "quadrupole_coupling_size_MHz": 69.7, "highest_NQR_line_MHz": 11.3}, "Ge4": {"Vzz_1e21_V_per_m2": 12.5, "asymmetry": 0.33, "isotope": "73Ge", "quadrupole_coupling_size_MHz": 59.0, "highest_NQR_line_MHz": 9.75}}}, "ground_state": {"method": "r²SCAN", "program": "dft", "energy_above_hull_meV_per_atom": 64, "magnetic_order": "ferrimagnetic", "kind_of_order_is_decided_in_this_method": false}, "notes_on_the_results": {"notes": ["By Löwdin's projections, Mn1's d orbitals hold 5.83 electrons, and dxy + dx²−y² − (dxz + dyz)/2 − dz² is −0.18, with z along the axis of Vzz; Mn2's d orbitals hold 5.84 electrons, and dxy + dx²−y² − (dxz + dyz)/2 − dz² is −0.17, with z along the axis of Vzz; Mn4's d orbitals hold 5.75 electrons, and dxy + dx²−y² − (dxz + dyz)/2 − dz² is −0.23, with z along the axis of Vzz. These counts move charge from anions to cations, so they compare only between sites with like neighbours, and to about 0.03 electron. A positive imbalance makes Vzz more positive, but uneven p orbitals, which aren't counted, often outweigh it.", "At Ge1, Ge2, Ge3 and Ge4, a coarser mesh of k-points may change the gradient by up to a quarter, or by 0.04 × 10²¹ V/m² where it is small.", "Where the asymmetry is near 1, Vzz's sign and axis say little.", "The remaining notes are on the crystal's structure and ground state.", "The magnetic order is undecided, since the lowest states are too close to rank with confidence."]}, "run_times": {"this_property": ["r²SCAN single point with electric field gradients, 2 runs (22 atoms, spin-polarised): 2.3 min (288 k-points) and 2.8 min (588 k-points) on 16 vCPUs (AMD EPYC).", "r²SCAN single point (22 atoms, 360 k-points, spin-polarised): 3.5 min on 16 vCPUs (AMD EPYC).", "Together these used 2.3 vCPU-hours."]}}